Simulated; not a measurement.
{"formula": "La2NiCu", "space_group": "Amm2", "property": "optical response and colour of a metal", "method": {"name": "r²SCAN", "program": "dft", "known_error": "In our tests on 21 metals, its reflectance near 633 nm missed the measured one by 4 percentage points in the median, but by 19 to 28 in copper, TiN and AuAl₂, and in an earlier test by 38 in VN."}, "notes": ["The spectrum is that of independent particles, without local fields or spin–orbit coupling. The free electrons' damping isn't calculated, but taken as 0.1 eV. The transitions between bands are smeared by 0.1 eV, and their lifetimes, which would smooth peaks and dips, are left out.", "A reflectance is a flat surface's at normal incidence, and the colour is that of its mirror reflection in daylight. They and ε are means over polarisations. The film is free-standing and has that mean ε, and the sunlight is AM1.5G. The sphere is far smaller than the wavelength, and a value for a range is a mean over photon energy.", "r²SCAN puts the filled d bands of Cu too high, so any transitions from them begin too low, in a true metal by some tenths of an eV. r²SCAN misplaces the f levels of La, so the transitions from or to them are unreliable.", "The lowest plasmon is taken as the first energy at which ε₁ rises through zero with an ε₂ under 2, or under 5 if that zero is sharp. The strongest peak of energy loss can lie far higher. Over 8 eV ε₁ often grazes zero, so the plasmon can be many eV wide, and another zero could have counted. Its energy hasn't been tested against measurement."], "structure": {"cell": {"a": 4.493, "b": 3.868, "c": 11.086}, "sites": [["La", "2a", 0, 0, 0], ["La", "2b", 0.5, 0, 0.2678], ["Ni", "2a", 0, 0, 0.6926], ["Cu", "2b", 0.5, 0, 0.5656]], "relaxed_in": "r²SCAN", "starting_structure": "a calculated one from the Alexandria database"}, "values": {"unscreened_plasma_energy_of_free_electrons_eV": 3.82, "least_unscreened_plasma_energy_over_polarisations_eV": 3.37, "polarisation_of_plasmon_and_onset": "along a", "lowest_plasmon_eV": 11.49, "interband_onset_eV": null, "reflectance_percent": {"450 nm": 53, "550 nm": 55, "633 nm": 59, "650 nm": 59}, "permittivity_at_633_nm": {"ε1": -5.3, "ε2": 19}, "interband_ε2": {"0.5 eV": 68, "0.75 eV": 45, "1 eV": 39, "1.25 eV": 29, "1.5 eV": 24, "2 eV": 19, "3 eV": 11, "5 eV": 5.6}, "plasmonic_quality_−ε1/ε2_at_633_nm": 0.27, "colour_CIELAB": {"L*": 80, "a*": 2, "b*": 3, "C*": 3}, "sunlight_absorbed_by_an_opaque_piece_percent": 39, "daylight_through_a_10_nm_film_percent": 27, "width_of_hyperbolic_range_eV": 0.0, "absorption_of_a_small_sphere_in_water_um2_per_um3": {"400 to 700 nm": 19, "700 to 1350 nm": 5.5}, "mean_interband_ε2_from_800_to_2500_nm": 39}, "ground_state": {"method": "r²SCAN", "program": "dft", "energy_above_hull_meV_per_atom": 18, "magnetic_order": "none"}, "notes_on_the_results": {"notes": ["The free electrons' plasma energy is 3.82 eV (4.3 along a, 3.7 along b and 3.4 along c). The plasmon is given for light polarised along a, where the crystal conducts best. That polarisation's ε₁ first rises through zero at 3.93 eV, but with an ε₂ of 7.3 that is too damped to count as a plasmon. The lowest zero that is sharp, or has little loss, is the plasmon at 11.49 eV.", "For light polarised along a, the ε₂ of the transitions between bands is already over 1 at 0.3 eV, the lowest energy that is looked at, so no onset is given. A clear window, in which it stays under 1 just above the plasmon, is looked for only where the plasmon lies under 5 eV.", "At 633 nm, depending on the polarisation, it reflects 58% along a, 61% along b and 58% along c, a contrast of 3 points.", "The absorption of a small sphere of it in water has no strong, clear peak between 0.5 and 5 eV, but rises to 102 μm² per μm³ by 5 eV. The sphere's plasmon needs ε₁ near −3.5 and a small ε₂.", "From 3.93 eV to 4.00 eV, ε₁ is negative for one polarisation and positive for another. But to count as hyperbolic it has to be larger in size than ε₂ in both, and no such range is 0.05 eV wide. Within that stretch it comes nearest at 3.96 eV, where ε is 0.10 + 7.7i along a, −2.3 + 9.8i along b and −4.0 + 9.0i along c.", "The remaining notes are on the crystal's structure and ground state.", "Another structure of this formula, one from Alexandria in space group P2_1/m, lies 6 meV per atom below the crystal."]}, "run_times": {"this_property": ["r²SCAN single point with independent-particle optics (4 atoms, 648 k-points, 324-point k-mesh for the optics, 88 bands, k·p interpolation between the k-points): 83 s on 4 vCPUs (AMD EPYC)."]}}